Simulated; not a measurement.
{"material": "amorphous Fe₇₆B₁₃Zr₁₁", "nominal_atomic_percent": {"B": 13.0, "Fe": 76.0, "Zr": 11.0}, "how_its_cells_were_made": "The learned potential PET-OMat-S 1.0 cooled 4 melts of about 100 atoms (starting temperature 2900 to 3200 K) at 79 to 89 K/ps, with its pressure corrected to DFT's, to 45% of their starting temperature, and then to 300 K in a few ps. VASP, in r²SCAN at one k-point, with collinear spin from a ferromagnetic start, then relaxed each glass's atoms and volume at 0 K. So fast a quench leaves more disorder than a real glass has, and the composition may really crystallise or unmix.", "cell": "Number 1 of 4. One cell's values scatter about the glass's.", "atoms_in_the_cell": {"B": 12, "Fe": 74, "Zr": 11}, "structure": {"method": "A learned potential's quench, relaxed in r²SCAN by VASP.", "cubic_cell_side_angstrom": 10.612, "positions_angstrom": {"B": [[7.44, 6.3, 2.77], [8.97, 8.15, 7.46], [5.94, 3.52, 10.31], [4.18, 6.41, 0.46], [10.23, 6.95, 1.36], [2.26, 0.77, 9.88], [4.76, 9.61, 0.37], [4.38, 9.71, 5.41], [6.82, 9.7, 3.19], [2.41, 3.12, 4.43], [8.6, 7.01, 4.11], [0.05, 4.85, 9.09]], "Fe": [[7.07, 7.57, 6.5], [0.9, 3.35, 7.97], [9.28, 5.51, 2.77], [6.89, 0.98, 6.63], [7.81, 4.63, 9.64], [0.76, 4.17, 5.51], [5.51, 2.84, 1.92], [9.15, 6.44, 8.59], [4.9, 2.55, 6.52], [3.1, 0.77, 4.8], [3.45, 8.11, 1.27], [7.02, 5.33, 7.44], [1.64, 9.24, 9.68], [6.98, 3.9, 3.48], [5.08, 5.1, 5.74], [6.36, 9.7, 5.3], [3.91, 10.36, 9.21], [7.1, 3.26, 5.73], [3.03, 8.33, 7.8], [4.18, 1.96, 0.08], [7.04, 7.57, 9.0], [3.02, 4.2, 6.62], [4.58, 7.99, 9.67], [9.52, 3.0, 9.54], [1.01, 8.48, 1.44], [3.07, 2.28, 8.51], [0.53, 8.09, 7.32], [9.24, 4.31, 7.26], [6.66, 7.81, 3.95], [8.36, 6.56, 0.45], [10.02, 10.08, 7.62], [9.48, 1.27, 0.76], [6.43, 10.01, 9.88], [0.72, 5.76, 7.33], [10.08, 10.04, 2.64], [7.36, 2.88, 8.13], [9.34, 6.49, 6.09], [7.89, 10.28, 1.33], [4.51, 3.26, 4.25], [0.67, 10.41, 5.37], [1.81, 10.58, 7.6], [1.89, 2.04, 6.28], [3.01, 3.6, 2.39], [3.54, 1.34, 2.58], [1.96, 9.84, 3.16], [7.19, 1.98, 0.34], [2.65, 6.6, 6.15], [4.71, 7.6, 5.38], [0.67, 4.26, 3.05], [4.12, 0.4, 6.94], [5.4, 9.09, 7.56], [8.34, 0.86, 9.11], [2.48, 9.0, 5.54], [9.15, 3.34, 1.84], [5.46, 1.08, 4.36], [5.62, 1.44, 8.79], [4.12, 4.33, 0.45], [4.89, 6.54, 7.69], [7.06, 4.68, 1.25], [4.53, 9.4, 3.31], [3.08, 10.38, 0.94], [0.48, 6.91, 9.91], [0.89, 0.24, 0.88], [5.73, 5.77, 9.97], [2.73, 5.21, 4.26], [0.31, 1.05, 9.18], [5.03, 4.02, 8.42], [10.11, 5.0, 0.44], [9.22, 3.81, 4.52], [3.01, 7.59, 3.56], [7.67, 9.68, 7.71], [5.66, 0.32, 1.75], [8.77, 8.11, 2.37], [7.28, 5.66, 4.96]], "Zr": [[4.96, 5.73, 2.83], [9.4, 9.01, 10.14], [1.39, 2.93, 0.32], [9.63, 1.81, 6.56], [6.3, 8.0, 1.24], [0.6, 1.76, 3.43], [1.97, 5.92, 1.56], [2.7, 5.55, 9.11], [0.49, 7.22, 4.16], [7.96, 1.38, 3.45], [8.89, 9.26, 5.11]]}}, "density": {"method": "The volume that VASP's r²SCAN gave after the learned potential's quench.", "known_error": "Against 31 measured amorphous metals it was 3% high on average, and its root-mean-square error in a change was 9%.", "g_per_cm3": 7.32}}